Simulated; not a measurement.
{"property": "binding energies and charge levels of a defect pair", "host": "zinc-blende CdTe", "formula": "CdTe", "space_group": "F-43m", "defect": "Ag on a site of Cd next to As on a site of Te", "symbol": "Ag_Cd–As_Te", "method": "The defects' values and the gaps are calculated by DFT, and not measured. The main ones are the hybrid HSE06's, with r²SCAN's beside them where those were obtained. The program is the DFT code (and for some runs version 0.2.0), a plane-wave PAW code, at 420 eV, with one mean-value k-point in each supercell. In every functional the cell is held at r²SCAN's lattice, and the host's sites and the distances between them are r²SCAN's. At each charge r²SCAN relaxed many starts in the small cell (sites, bonds made or broken, spins and random moves), and the best of those in the main cell. HSE06 then relaxed the best few at the charges that might be stable, with further starts where a carrier might settle on one atom. Charged cells have Kumagai and Oba's correction (Phys. Rev. B 89, 195205), by our own code, with the static permittivity. Band edges are the perfect crystal's in the same functional, a hybrid's from a coarse mesh plus r²SCAN's change to a fine one, and they aren't shifted to the measured gap. As a check of the size, r²SCAN's lowest structures were relaxed again in the large cell. There is no spin–orbit coupling, dispersion term or vibrational energy. Each run's spin is collinear and fixed. Open shells with no net spin were tried only on dangling bonds in a covalent crystal, or where some moments had turned over by themselves. Holes on separate anions were mostly tried only with parallel spins, so their net spin is undecided.", "known_error": "Against 60 measured levels of pairs, most of them in Si and none a deep one in an oxide, this method's HSE06 missed by 0.09 eV on average and by at most 0.42, so close levels or spins may be in the wrong order, and 14 of the 60 came out metastable or at or beyond a band's edge. Against 18 measured binding energies HSE06 missed by 0.21 eV on average and by at most 0.74, nearly always binding too strongly. Other functionals' values weren't checked against measurements. Levels in wide-gap oxides and nitrides are probably less sure, since they move with the share of exact exchange. The large cell moved about 95% of r²SCAN's levels and bindings by 0.09 eV or less, though it tends to move a layered host's further. Searching 61 defects again, with three times the random moves, found a lower state in HSE06 for 5 of them, by 0.2 to 0.5 eV, and at 7 of 183 stable charges.", "definitions": "The two parts are nearest neighbours of their kinds of site, and an interstitial lies beside its partner or on an atom beside it. A binding energy is the separate parts' energy less the pair's, so it's positive where they attract. At a fixed charge the parts share it in the cheapest way that their counted states allow, which may leave a hole (h⁺) or an electron (e⁻) to the crystal. At a given Fermi level each has its own stable charge, and electrons come and go at that level. A neutral defect is the lowest of its neutral state and its charged ones with their carriers given to the crystal, at the band's edge or self-trapped. Each charge has the lowest sites, shape and spin that were found for it, so a level may join states on unlike sites. Levels are thermodynamic. Stable charges, structures and unlabelled values are HSE06's. A level at or just beyond an edge is of a localised state, and may lie inside the real gap, above all where HSE06's is too narrow. Another functional's values are for the same charges, from its own valence band, and may lie outside its own gap. They're left out where no such state was obtained in it, or its lowest isn't counted. A state isn't counted if a carrier has over 30% of its weight spread on the far half of the atoms, so shallow, hydrogen-like levels are missing, and such a donor or acceptor shows as charged across the gap. Nor is one in which the host breaks down at an extreme charge, by joining its anions with more holes than the parts bring or by further atoms leaving their sites, though most that have a milder charge's shape do count, as do most pairs with v_O at +2. Such states weren't searched in full. A state's energy is its cell's less the perfect cell's, with its electrons exchanged at the valence band's top and no reservoir for its atoms. Its nearest atoms are in Å from its middle. An atom's moment is the spin in its share of the cell, which can be a neighbour's dangling bond's. A small v is a vacancy.", "notes_with_values_in_HSE06_unless_they_name_another_method": ["Some of these results are doubtful; see the notes after them."], "band_gap_eV": {"HSE06": 1.51, "r2SCAN": 1.17}, "binding_energies": {"at_fixed_charge": [{"reaction": "Ag_Cd(0) + As_Te(+1) + h⁺ → Ag_Cd–As_Te(+2)", "binding_eV": {"HSE06": 0.89}}, {"reaction": "Ag_Cd(-1) + As_Te(+1) → Ag_Cd–As_Te(0)", "binding_eV": {"HSE06": 0.57}}, {"reaction": "Ag_Cd(0) + As_Te(-1) → Ag_Cd–As_Te(-1)", "binding_eV": {"HSE06": 0.27}}, {"reaction": "Ag_Cd(-1) + As_Te(-1) → Ag_Cd–As_Te(-2)", "binding_eV": {"HSE06": -0.56, "r2SCAN": -0.53, "r2SCAN_in_the_large_cell": -0.53}}], "by_fermi_level_in_HSE06": [{"fermi_level": "the valence band's top", "reaction": "Ag_Cd(0) + As_Te(+1) → Ag_Cd–As_Te(+2) + e⁻", "binding_eV": {"HSE06": 0.89}}, {"fermi_level": "mid-gap", "reaction": "Ag_Cd(-1) + As_Te(-1) → Ag_Cd–As_Te(-1) + e⁻", "binding_eV": {"HSE06": -0.33}}, {"fermi_level": "the conduction band's bottom", "reaction": "Ag_Cd(-1) + As_Te(-1) → Ag_Cd–As_Te(-2)", "binding_eV": {"HSE06": -0.56}}], "between_neutral_defects_in_HSE06": {"binding_eV": {"HSE06": 0.64}, "with_their_carriers_in_the_crystal": []}, "further_apart_in_r2SCAN": {"charge": -2, "about": "Some pairings beyond nearest neighbours, on the nearest pair's kinds of site, each relaxed once at its spin, with no search. A negative energy means that it's bound more strongly.", "pairings": [{"sites_apart_Å": 5.44, "energy_above_the_nearest_pair_eV": {"r2SCAN": -0.28}}]}}, "stable_charges_in_HSE06": [2, 0, -1, -2], "charge_transition_levels": [{"transition": "(+2/0)", "above_valence_band_eV": {"HSE06": 0.24, "r2SCAN": -0.1, "r2SCAN_in_the_large_cell": -0.09}, "below_conduction_band_in_HSE06_eV": 1.28}, {"transition": "(0/-1)", "above_valence_band_eV": {"HSE06": 0.53, "r2SCAN": 0.16, "r2SCAN_in_the_large_cell": 0.15}, "below_conduction_band_in_HSE06_eV": 0.99}, {"transition": "(-1/-2)", "above_valence_band_eV": {"HSE06": 0.99, "r2SCAN": 0.77, "r2SCAN_in_the_large_cell": 0.77}, "below_conduction_band_in_HSE06_eV": 0.52}], "levels_of_metastable_charges_between": [{"transition": "(+2/+1)", "above_valence_band_eV": {"HSE06": 0.3}, "below_conduction_band_in_HSE06_eV": 1.22}, {"transition": "(+1/0)", "above_valence_band_eV": {"HSE06": 0.18}, "below_conduction_band_in_HSE06_eV": 1.34}], "parts_alone": {"Ag_Cd": {"stable_charges_in_HSE06": [0, -1], "charge_transition_levels": [{"transition": "(0/-1)", "above_valence_band_eV": {"HSE06": 0.16}, "below_conduction_band_in_HSE06_eV": 1.35}]}, "As_Te": {"stable_charges_in_HSE06": [1, -1], "charge_transition_levels": [{"transition": "(+1/-1)", "above_valence_band_eV": {"HSE06": 0.19}, "below_conduction_band_in_HSE06_eV": 1.32}], "levels_of_metastable_charges_between": [{"transition": "(+1/0)", "above_valence_band_eV": {"HSE06": 0.23}, "below_conduction_band_in_HSE06_eV": 1.28}, {"transition": "(0/-1)", "above_valence_band_eV": {"HSE06": 0.15}, "below_conduction_band_in_HSE06_eV": 1.36}]}}, "states": [{"method": "HSE06", "charge": 4, "stable_for_fermi_levels_eV": null, "net_spin_μB": 0, "structure": "One Ag lies 0.75 Å from a 4-fold site of Cd, with 3 Te at 2.70 to 2.80 Å. One As lies between the sites, with 3 Te at 2.62 to 2.64 Å. A 4-fold site of Te is empty, 3.59 Å from the Ag and 2.42 Å from the As. Those two atoms are 3.50 Å apart. Of the host's other atoms, these have drawn apart: Cd–Te from 2.84 to 3.99 Å, Cd–Te from 2.84 to 3.98 Å and Cd–Te from 2.84 to 3.79 Å.", "energy_eV": {"HSE06": 2794.581}, "of_which_Kumagai_Oba_correction_eV": 1.323}, {"method": "HSE06", "charge": 3, "stable_for_fermi_levels_eV": null, "net_spin_μB": 1, "structure": "One Ag lies 0.72 Å from a 4-fold site of Cd, with 1 As at 2.56 Å and 3 Te at 2.62 to 2.92 Å. One As lies between the sites, with 1 Ag at 2.56 Å, 2 Te at 2.67 to 2.68 Å and 2 Cd at 3.39 Å. A 4-fold site of Te is empty, 3.45 Å from the Ag and 3.06 Å from the As. Those two atoms are 2.56 Å apart. Its largest moments, in μB, are 0.57 on As.", "energy_eV": {"HSE06": 2794.339}, "of_which_Kumagai_Oba_correction_eV": 0.76}, {"method": "HSE06", "charge": 2, "stable_for_fermi_levels_eV": [0.0, 0.24], "net_spin_μB": 0, "structure": "One Ag lies between the sites, with 1 As at 2.44 Å and 1 Te at 2.59 Å. One As lies between the sites, with 1 Ag at 2.44 Å and 2 Te at 2.67 Å. A 4-fold site of Te is empty, 2.88 Å from the Ag and 2.60 Å from the As. A 4-fold site of Cd is empty, 1.04 Å from the Ag and 1.51 Å from the As. The two empty sites are 2.84 Å apart. Those two atoms are 2.44 Å apart.", "energy_eV": {"HSE06": 2794.082}, "of_which_Kumagai_Oba_correction_eV": 0.321, "nearest_atoms": ["Ag 0.89 0.89 0.47", "As -0.37 -0.36 -1.20", "Te 2.54 2.54 1.59", "Te 2.00 -1.06 -2.24", "Te -1.07 2.00 -2.24", "Cd -3.04 -3.04 -0.93", "Cd -3.09 0.95 3.24", "Cd 0.95 -3.09 3.25", "Cd 0.54 -2.82 -3.95", "Cd -2.82 0.54 -3.95"]}, {"method": "HSE06", "charge": 1, "stable_for_fermi_levels_eV": null, "net_spin_μB": 1, "structure": "One Te lies between the sites, with 1 As at 2.58 Å, 1 Ag at 2.83 Å and 2 Cd at 2.92 to 2.93 Å. One Ag lies 0.36 Å from a 4-fold site of Cd, with 3 Te at 2.71 to 2.83 Å and 1 As at 2.81 Å. One As lies between the sites, with 1 Te at 2.58 Å, 2 Cd at 2.71 to 2.72 Å and 1 Ag at 2.81 Å. A 4-fold site of Te is empty, 3.67 Å from the Te, 3.04 Å from the Ag and 1.18 Å from the As. A 4-fold site of Te is empty, 1.11 Å from the Te, 3.08 Å from the Ag and 3.62 Å from the As. The two empty sites are 4.64 Å apart. Its largest moments, in μB, are 0.56 on As, 0.12 on Te and 0.10 on Ag.", "energy_eV": {"HSE06": 2794.38}, "of_which_Kumagai_Oba_correction_eV": 0.065}, {"method": "HSE06", "charge": 0, "stable_for_fermi_levels_eV": [0.24, 0.53], "net_spin_μB": 0, "structure": "One Te lies between the sites, with 1 As at 2.68 Å and 3 Cd at 2.87 to 3.11 Å. One As lies between the sites, with 3 Cd at 2.60 to 2.67 Å and 1 Te at 2.68 Å. One Ag lies 0.56 Å from a 4-fold site of Cd, with 3 Te at 2.72 to 2.73 Å. A 4-fold site of Te is empty, 1.02 Å from the Te and 3.66 Å from the As. A 4-fold site of Te is empty, 3.68 Å from the Te, 1.04 Å from the As and 3.40 Å from the Ag. The two empty sites are 4.64 Å apart.", "energy_eV": {"HSE06": 2794.555}, "of_which_Kumagai_Oba_correction_eV": 0, "nearest_atoms": ["Te -1.67 -1.67 0.58", "As 0.23 0.23 0.60", "Ag 2.87 2.87 -1.73", "Cd -0.32 -0.32 -1.88", "Cd -0.80 2.34 1.88", "Cd 2.34 -0.80 1.89", "Te 0.87 4.19 -3.02", "Te 4.19 0.87 -3.02", "Te 4.18 4.18 0.28", "Cd -0.58 -3.88 2.05", "Cd -3.88 -0.58 2.05", "Cd -4.32 -4.32 -1.75"], "next_state_found": {"method": "HSE06", "higher_by_eV": {"HSE06": 0.29}, "net_spin_μB": 0, "structure": "One Te lies between the sites, with 1 As at 2.68 Å, 2 Cd at 2.84 Å and 1 Ag at 3.11 Å. One Ag lies 0.82 Å from a 4-fold site of Cd, with 1 As at 2.58 Å and 3 Te at 2.72 to 3.11 Å. One As lies 0.98 Å from a 4-fold site of Te, with 1 Ag at 2.58 Å, 2 Cd at 2.63 Å and 1 Te at 2.68 Å. A 4-fold site of Te is empty, 1.04 Å from the Te, 3.65 Å from the Ag and 3.70 Å from the As."}}, {"method": "HSE06", "charge": -1, "stable_for_fermi_levels_eV": [0.53, 0.99], "net_spin_μB": 1, "structure": "One As lies on a 4-fold site of Te, with 3 Cd at 2.62 Å and 1 Ag at 2.76 Å. One Ag lies on a 4-fold site of Cd, with 1 As at 2.76 Å and 3 Te at 2.80 to 2.81 Å. Those two atoms are 2.76 Å apart. Its largest moments, in μB, are 0.56 on As and 0.14 on Ag.", "energy_eV": {"HSE06": 2795.083}, "of_which_Kumagai_Oba_correction_eV": 0.117, "nearest_atoms": ["As -0.79 -0.80 0.80", "Ag 0.79 0.80 -0.80", "Cd 0.81 -2.26 2.26", "Cd -2.25 -2.26 -0.82", "Cd -2.25 0.82 2.26", "Te -0.79 2.43 -2.43", "Te 2.43 2.43 0.79", "Te 2.43 -0.79 -2.43"]}, {"method": "HSE06", "charge": -2, "stable_for_fermi_levels_eV": [0.99, 1.51], "net_spin_μB": 0, "structure": "One Ag lies on a 4-fold site of Cd, with 1 As at 2.56 Å and 3 Te at 2.83 Å. One As lies on a 4-fold site of Te, with 1 Ag at 2.56 Å and 3 Cd at 2.56 Å. Those two atoms are 2.56 Å apart.", "energy_eV": {"HSE06": 2796.072}, "of_which_Kumagai_Oba_correction_eV": 0.424, "nearest_atoms": ["Ag 0.74 -0.74 0.74", "As -0.74 0.74 -0.74", "Cd -2.27 -0.62 -2.27", "Cd -2.27 2.27 0.62", "Cd 0.62 2.27 -2.27", "Te 2.43 0.77 2.43", "Te -0.77 -2.43 2.44", "Te 2.43 -2.43 -0.77"]}], "search": {"charges_tried": [-4, -3, -2, -1, 0, 1, 2, 3, 4, 5, 6], "r2SCAN_relaxations_in_the_small_cell": 487, "r2SCAN_relaxations_in_the_main_cell": 63, "HSE06_relaxations": 35}, "host_crystal": {"lattice": "relaxed in r²SCAN", "primitive_cell_Å": ["3.2787 -3.2787 0.0000", "-3.2787 0.0000 -3.2787", "3.2787 3.2787 0.0000"], "atoms_Å": ["Cd 0.0000 0.0000 0.0000", "Te 1.6394 -1.6394 -1.6393"], "static_permittivity_in_r2SCAN_xx_yy_zz": [10.7, 10.7, 10.7], "supercells": {"small": {"atoms": 64, "nearest_image_Å": 13.1}, "main": {"atoms": 216, "nearest_image_Å": 19.7, "matrix": [[-3, -6, -3], [-3, 0, 3], [-3, 0, -3]], "k_point": [0.23, -0.23, -0.25]}, "large": {"atoms": 304, "nearest_image_Å": 24.1}}}, "notes_on_the_results": {"notes_with_values_in_HSE06_unless_they_name_another_method": ["Ag_Cd–As_Te(0) has more of the host's atoms off their sites than at -2, so its further carriers may be held by the rearranged host as much as by the defect.", "For Ag_Cd–As_Te(+1), 4 of 8 relaxations in HSE06 gave no result, so a lower state may be missing.", "As_Te(+1) has more of the host's atoms off their sites than at -1, so its further carriers may be held by the rearranged host as much as by the defect."]}, "run_times": ["search of many r²SCAN relaxations, four at a time, in the small cell, 15 runs (64 atoms): 1,581 to 6,118 s each on 16 vCPUs (AMD EPYC).", "r²SCAN relaxation, in the main cell, 65 runs: 7 to 67 s each on one H100.", "HSE06 band edges, in the primitive cell (2 atoms): 16 s on 32 vCPUs (AMD EPYC).", "r²SCAN band edges, in the primitive cell, 2 runs (2 atoms): 8 to 29 s each on 32 vCPUs (AMD EPYC).", "HSE06 relaxation, in the main cell, 32 runs: 29 to 167 s each on one H100.", "HSE06 relaxation, in the main cell, which ended unfinished, 4 runs: 247 to 334 s each on 16 vCPUs (AMD EPYC).", "HSE06 run in the DFT code that was repeated with more memory, which ended unfinished, 4 runs: 934 to 4,035 s each on 60 vCPUs (AMD EPYC, Intel Xeon).", "r²SCAN relaxation, in the large cell, 5 runs: 12 to 43 s each on one H100."]}